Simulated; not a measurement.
{"formula": "Mg2Mo3O8", "space_group": "P6_3mc", "property": "point defect", "of": {"defect": "interstitial H"}, "method": {"name": "HSE06 supercell at one k-point, with the atoms held where r²SCAN left them after a search in PBEsol, and corrected for its size", "program": "VASP 6.6.1, with our DFT code for the band gap and the permittivities, and pydefect 0.10.1 for the correction", "known_error": "Hydrogen's levels were 0.09 eV from measured ones on average in eight semiconductors."}, "notes": ["Charges from +1 to −1 were calculated, in a supercell of 78 atoms whose images lie 10.0 Å apart. There, at one mean-value k-point, away from Γ, VASP relaxed twelve defect structures with PBEsol, and then, with r²SCAN, the best at each charge that the defect held. A relaxation stops, often at its first step in the second functional, once it is predicted to gain under 4 meV more in the first or 8 meV in the second, and that gain is counted. One that runs out of steps may have up to 50 meV left. The size correction (after Kumagai and Oba) uses a static permittivity of 7 to 21 by axis.", "Only its likeliest places were calculated, so a lower one may have been missed. Only the nearest neighbours are listed, so longer bonds may be left out.", "The remaining notes are on the crystal's structure and ground state.", "A real form can lie above another if it is made at high pressure or temperature. DFT can also misrank two forms, as r²SCAN puts rutile above anatase, and hcp Co above bcc."], "caution": "Some of these results are doubtful; see the notes after them.", "values": {"host_band_gap_eV": 1.9, "stable_charges": [1, 0], "further_charges_may_be_stable": true, "transition_levels": [{"charges": "+1/0", "above_valence_band_eV": null, "below_conduction_band_eV": null}]}, "structure": {"cell": {"a": 5.752, "c": 10.338}, "sites": [["Mg", "2b", "1/3", "2/3", 0], ["Mg", "2b", "1/3", "2/3", 0.3947], ["Mo", "6c", 0.1826, 0.8174, 0.6799], ["O", "2a", 0, 0, 0.0836], ["O", "2b", "1/3", "2/3", 0.8172], ["O", "6c", 0.1688, 0.8312, 0.2729], ["O", "6c", 0.4836, 0.5164, 0.5492]], "relaxed_in": "r²SCAN", "starting_structure": "a calculated one from the Materials Project"}, "ground_state": {"method": "r²SCAN", "program": "our DFT code", "energy_above_hull_meV_per_atom": 59, "magnetic_order": "none"}, "notes_on_the_results": {"notes": ["VASP then ran HSE06 on two of the defect's structures and on the perfect cell, with the atoms held. Those are the states that were stable in r²SCAN or might become so, and the hybrid hasn't tested any other charge. The valence-band top is the perfect cell's highest level, moved by r²SCAN's step from its k-point to the true top, and the gap of 1.9 eV is HSE06's by our DFT code.", "As the Fermi level rises through the gap, the defect's charge goes from +1 to 0. (+1/0) isn't settled: at a charge of 0, the search for a trapped electron found only one that has at most a quarter of its orbital on any one atom, and whose depth this method can't give. Such a carrier can still be a small polaron that one atom shares with its neighbours. By r²SCAN or r²SCAN+rVV10, with the self-interaction taken out, most that we examined had over two thirds of their orbital on seven atoms. It isn't known whether the defect can turn negative.", "Counting from the valence-band top, the study from r²SCAN's energies, in the same gap, has (+1/0) not settled.", "At a charge of +1, it has 1 O at 0.98 Å.", "In HSE06 some of the charge is in a band at a charge of 0, so that state is left out.", "These further numbers aren't settled. A state at a charge of 0 isn't counted, since some of the charge is in a band. If it is counted, then by HSE06's own states, at +1 and 0, (+1/0) lies 0.27 eV below the conduction-band bottom. The energy of an electron in a wide orbital depends on the cell. At its one k-point, the perfect crystal's lowest empty level lies 0.06 eV above the conduction-band bottom, and the electron gains up to 0.15 eV by exchange with itself.", "The remaining notes are on the crystal's structure and ground state.", "The crystal lies 59 meV per atom above another structure of this formula, one from our own calculations in space group P6_3mc too but with its atoms arranged differently.", "At its size, the gap in r²SCAN is typically 20 to 40% too narrow, by our tests, and can be under half the real one."]}, "run_times": {"this_property": ["Our DFT code, r²SCAN single point (26 atoms, 48 k-points): 7 s on 4 vCPUs (AMD EPYC).", "Our DFT code, HSE06 single point with band energies (26 atoms, 75 k-points, bands at 2 k-points): 2.0 min on 16 vCPUs (AMD EPYC).", "Our DFT code, r²SCAN single point with band energies (26 atoms, 75 k-points, bands at 4 k-points): 11 s on 4 vCPUs (AMD EPYC).", "Our DFT code, r²SCAN DFPT Γ-point phonons, permittivity and Born charges with their ground state (26 atoms, 108 k-points, further k-points of its own for the field's response): 1.9 min on 16 vCPUs (AMD EPYC).", "pydefect, finite-size charge corrections, 18 runs: 2 to 4 s each on 4 vCPUs (AMD EPYC), summing to 45 s.", "Its runs, timed or not, include those on the perfect crystal, and the semilocal search for the defect's structures."]}}